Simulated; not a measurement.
{"formula": "RbMgAuSe2", "space_group": "Cmme", "property": "spin–orbit splittings at the band edges", "method": {"name": "r²SCAN with spin–orbit coupling", "program": "dft", "known_error": "In our tests on 11 semiconductors with no atom heavier than tellurium, r²SCAN's split-off energies were typically 5% under the measured ones (in Carrier and Wei, arXiv:cond-mat/0403409), while its gaps are usually too narrow, and its spin splittings have had only one test against measurement (Sakano et al., arXiv:1205.3005)."}, "notes": ["The bands, and so the gap, were made self-consistent with spin–orbit coupling, with no atom moved.", "The crystal has an inversion, which with time reversal keeps every level twofold, so no band's spins are split.", "Coordinates of k are in the reciprocal axes of the conventional cell.", "The remaining notes are on the crystal's structure and ground state.", "The gap in r²SCAN+rVV10 is typically 20 to 30% too narrow, by our tests.", "With spin–orbit coupling a gap in r²SCAN+rVV10 is usually too narrow, so it needn't be nearer the real one than the gap without."], "values": {"r²SCAN_gap_without_the_coupling_eV": 2.48, "r²SCAN_gap_with_the_coupling_eV": 2.29, "valence_top_at": "Γ", "conduction_bottom_at": "zone-boundary point k = (0, 1, 0)", "valence_spin_splitting_meV": 0, "valence_spin_splitting_coefficient_α_eV_Å": 0, "conduction_spin_splitting_meV": 0, "conduction_spin_splitting_coefficient_α_eV_Å": 0}, "structure": {"cell": {"a": 6.44, "b": 14.193, "c": 6.039}, "sites": [["Rb", "4g", 0, 0.25, 0.2835], ["Mg", "4a", 0.25, 0, 0], ["Au", "4d", 0, 0, 0.5], ["Se", "8m", 0, 0.1158, 0.7975]], "relaxed_in": "r²SCAN+rVV10", "starting_structure": "a calculated one from the Alexandria database"}, "ground_state": {"method": "r²SCAN+rVV10", "program": "dft", "energy_above_hull_meV_per_atom": 0, "magnetic_order": "none"}, "notes_on_the_results": {"notes": ["Without the coupling, neither edge is a threefold level that lies clear of the other bands, so no split-off energy is given."]}, "run_times": {"this_property": ["r²SCAN single point, 2 runs (10 atoms): 7 s (36 k-points) and 14 s (144 k-points) on 4 vCPUs (AMD EPYC).", "r²SCAN single point with band energies, 3 runs (10 atoms, 36 k-points): from 10 s (bands at 15 k-points) to 17 s (bands at 63 k-points) on 4 vCPUs (AMD EPYC), summing to 38 s.", "r²SCAN+SOC single point with band energies (10 atoms, 36 k-points, with a search for the band edges over many further k-points): 12 s on 16 vCPUs (AMD EPYC).", "Together these used 7.1 vCPU-minutes."]}}